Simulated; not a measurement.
{"formula": "Ra2AcSbO6", "space_group": "R-3", "property": "Mössbauer parameters", "of": {"nucleus": "121Sb"}, "method": {"name": "r²SCAN", "program": "dft", "known_error": "In our tests its isomer shifts missed 16 measured ones by 0.5 mm/s on average, and its quadrupole couplings missed 83 measured ones of various elements, three of them Sb's, by 10% in the median."}, "notes": ["The parameters are for atoms at rest. Velocities are for the γ ray of 37.13 keV. The coupling is eQVzz, for the ground level's tabulated quadrupole moment Q of −543 mb (Stone, IAEA, INDC(NDS)-0833, 2021).", "The isomer shift is against InSb, from the density at the nucleus by a straight line that is fitted to the measured shifts of 16 sites. In our tests that line put InSb itself at +0.47 mm/s, and not at zero. How well it ranks similar crystals hasn't been tested.", "Spin–orbit coupling is left out, which can move the gradients at and beside Sb. In our tests it moved some heavy elements' by next to nothing, and Bi's in Bi₂Se₃ by over half.", "The remaining notes are on the crystal's structure and ground state.", "Nearly all the compounds of Ra from which the hull is built are copies of like elements' compounds, so a missing competing phase is likelier than usual.", "The gap in r²SCAN is typically 20 to 30% too narrow, by our tests.", "With spin–orbit coupling a gap in r²SCAN is usually too narrow, so it needn't be nearer the real one than the gap without."], "values": {"sites": {"Sb": {"isomer_shift_mm_per_s": 7.89, "quadrupole_coupling_mm_per_s": -0.02, "Vzz_1e21_V_per_m2": 0.046, "asymmetry": 0, "Vzz_axis": "along c"}}}, "structure": {"cell": {"a": 6.276, "c": 15.237}, "sites": [["Ra", "6c", 0, 0, 0.2512], ["Ac", "3a", 0, 0, 0], ["Sb", "3b", 0, 0, 0.5], ["O", "18f", 0.0347, 0.4816, 0.2425]], "relaxed_in": "r²SCAN", "starting_structure": "a guess, made by putting other elements into another crystal's structure, with its cell estimated from like compounds, by learned potentials and a fit to DFT's volumes"}, "ground_state": {"method": "r²SCAN", "program": "dft", "energy_above_hull_meV_per_atom": 0, "magnetic_order": "none"}, "notes_on_the_results": {"notes": ["By Löwdin's projections, Sb's valence shell holds 0.97 s and 1.79 p electrons, of which the p orbital along the axis of Vzz holds 0.60 electrons, and the two across it 0.60 each on average. These counts move charge from anions to cations, so they compare only between sites with like neighbours, and to about 0.03 electron. In our tests an imbalance of under 0.2 electron followed the gradient poorly. In a few test crystals an s electron was worth about −19 mm/s of shift, and a p electron +1."]}, "run_times": {"this_property": ["r²SCAN single point with electric field gradients (10 atoms, 6×6×6 k-mesh): 27 s on 4 vCPUs (Intel Xeon).", "r²SCAN single point (10 atoms, 6×6×6 k-mesh): 30 s on 4 vCPUs (Intel Xeon).", "Together these used 3.8 vCPU-minutes."]}}